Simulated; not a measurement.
{"series": "Quadrupole couplings: single H atoms in oxygen vacancies in amorphous In–Ga oxides", "what_changes": "Ga's share of the cations, and the rate of cooling where the members' names differ in it", "about": "These values are gathered from the members' own records, and the series may have further members that aren't given here. A pair of members is compared in the methods that have both. The methods disagree on it if two put it in opposite orders, each by more than any stated margin, and it's otherwise too close to tell if one is within that margin. Signs are counted likewise. A percentage is null where the mean size is within the margin. Agreement between methods doesn't show that they're right.", "quantities": [{"quantity": "the mean over a film of the size of ²H's C_Q at an H on metal at charge +1, in MHz", "methods_and_checks": ["Plane-wave PAW DFT in VASP 6.6.1, with the potentials In_d, Ga_d_GW, Zn, O and H, at 450 eV, in a periodic amorphous cell of about 72 metal atoms, made self-consistent at the one k-point (¼, ¼, ¼). Each run begins with a rough one in PBEsol, which in a charged cell gives a BRMIX warning, as it starts from neutral atoms. Every run is a single point at a structure that r²SCAN relaxed in our DFT code, in a cell that a learned potential had quenched. A defect's structure is a minimum from a search about one site. It needn't be the lowest there, nor its charge the stable one. The cell has one defect for about 100 O, and a uniform background cancels any charge. Its O are matched to the perfect film's by the least movement, which also names any vacant site, and a distance from the defect is from the nearest of that site and its H. r²SCAN and LAK are meta-GGAs, and HSE06 is a screened hybrid. A quadrupole coupling, as NMR sees it, is C_Q = eQV_zz/h, where V_zz is the largest principal value in size of the electric field gradient at the nucleus, with the atoms at rest and no spin. η is that tensor's asymmetry, from 0 to 1, and near 1 the sign of C_Q means little. Q is 2.85783 for ²H, −25.58 for ¹⁷O, 772 for ¹¹⁵In, 107 for ⁷¹Ga and 122 for ⁶⁷Zn, in mb (Pyykkö, Mol. Phys. 116, 1328, 2018), the last good to 8%. The cores are frozen, so their polarisation is left out. The atoms described are any H, any hydroxyl's O, the nearest metal to any H on metal and, where electrons are trapped, the nearby metal or pair of metals whose spheres gain most s electrons in r²SCAN. Beside an H, those must also match the metals that hold the electrons in our DFT code. If that leaves no O or no metal, the most changed one is added, which is that within 4 Å whose 1s level the defect moves most, up or down. In, Ga and Zn count as bonded to O within 2.65, 2.35 and 2.5 Å, and to H within 2.45, 2.2 and 2.25, and H to O within 1.3. Against PySCF's r²SCAN with all electrons in 11 small molecules, the gradients at In, Ga and Zn were on average 10 to 12% too small with the usual potentials, and 2 to 4% with semicore ones, which free the next s and p shells. With either they were about 4% too small at O, and 3% too large at H. In four cells of amorphous InGaZnO₄, semicore potentials raised In's by 10%, Ga's by 9% and Zn's by 4%. No value here is corrected for that. In five defects' cells with the usual potentials, a cutoff of 600 eV or four k-points moved an element's in r²SCAN by under 1% on average. No larger cell was tried, and no second code has repeated a film. Against seven measured couplings of Zn, Ga and O in crystalline oxides and hydroxides, r²SCAN's median miss was 20%, which misses our bar of 15%, LAK's 20% and HSE06's 18%. r²SCAN's were 20 to 26% too small at three Ga, 43% at the one Zn, and up to 17% too large at three O. With semicore potentials, which we tried afterwards, its median miss was 18%. We found none at In or H, or in a film. Sites with no such form, which can be most of them, give no value. Two sites that lead to one form count once, and a quantity is over those that have it in all its methods. The methods share their atoms, so they can agree on a difference that is only the sample's scatter."], "members": [{"member": "In:Ga:Zn = 1:0:0, cooled at 30 K/ps", "note": "Over 21 values, with a standard error of about 0.003. In 4, the form leaves a lasting rearrangement of the film. In 1, the form lies over another that a wider search found at its site.", "r²SCAN": 0.047, "LAK": 0.049, "HSE06": 0.048}, {"member": "In:Ga:Zn = 3:1:0, cooled at 10 K/ps", "note": "Over 24 values, with a standard error of about 0.004. In 1, the form lies over another that a wider search found at its site. In 3, the form leaves a lasting rearrangement of the film. In 1, the form relaxes to another structure in HSE06.", "r²SCAN": 0.047, "LAK": 0.049, "HSE06": 0.048}, {"member": "In:Ga:Zn = 2:1:0, cooled at 10 K/ps", "note": "Over 24 values, with a standard error of about 0.003. In 6, the form leaves a lasting rearrangement of the film. In 1, the form relaxes to another structure in HSE06.", "r²SCAN": 0.052, "LAK": 0.055, "HSE06": 0.054}, {"member": "In:Ga:Zn = 1:1:0, cooled at 10 K/ps", "note": "Over 24 values, with a standard error of about 0.003. In 4, the form leaves a lasting rearrangement of the film. In 1, the form relaxes to another structure in HSE06. In 1, the form lies over another that a wider search found at its site.", "r²SCAN": 0.065, "LAK": 0.068, "HSE06": 0.067}, {"member": "In:Ga:Zn = 1:2:0, cooled at 10 K/ps", "note": "Over 24 values, with a standard error of about 0.003. In 2, the form leaves a lasting rearrangement of the film. In 2, the form lies over another that a wider search found at its site. In 1, the form relaxes to another structure in HSE06.", "r²SCAN": 0.069, "LAK": 0.072, "HSE06": 0.071}, {"member": "In:Ga:Zn = 1:5:0, cooled at 10 K/ps", "note": "Over 24 values, with a standard error of about 0.003. In 8, the form leaves a lasting rearrangement of the film. In 2, the form relaxes to another structure in HSE06. In 1, the form lies over another that a wider search found at its site.", "r²SCAN": 0.075, "LAK": 0.078, "HSE06": 0.076}, {"member": "In:Ga:Zn = 0:1:0, cooled at 10 K/ps", "note": "Over 24 values, with a standard error of about 0.002. In 2, the form leaves a lasting rearrangement of the film.", "r²SCAN": 0.074, "LAK": 0.077, "HSE06": 0.076}], "agreement": {"margin": 0.005, "all methods": {"on_each_member's_sign": {"agree": 7, "disagree": 0}, "on_each_pair's_order": {"agree": 14, "disagree": 0, "too_close_to_tell": 7}}, "LAK against r²SCAN": {"on_each_member's_sign": {"agree": 7, "disagree": 0}, "on_each_pair's_order": {"agree": 15, "disagree": 0, "too_close_to_tell": 6}, "mean_difference": 0.00271, "mean_absolute_difference_as_percent_of_the_mean_size": 4.4, "mean_absolute_difference_in_changes_between_members_as_percent_of_their_mean_size": 3.2}, "HSE06 against r²SCAN": {"on_each_member's_sign": {"agree": 7, "disagree": 0}, "on_each_pair's_order": {"agree": 14, "disagree": 0, "too_close_to_tell": 7}, "mean_difference": 0.00157, "mean_absolute_difference_as_percent_of_the_mean_size": 2.6, "mean_absolute_difference_in_changes_between_members_as_percent_of_their_mean_size": 3.9}}}, {"quantity": "the mean over a film of the size of ²H's C_Q at an H on metal at charge −1 (with two electrons trapped on metals), in MHz", "methods_and_checks": ["Plane-wave PAW DFT in VASP 6.6.1, with the potentials In_d, Ga_d_GW, Zn, O and H, at 450 eV, in a periodic amorphous cell of about 72 metal atoms, made self-consistent at the one k-point (¼, ¼, ¼). Each run begins with a rough one in PBEsol, which in a charged cell gives a BRMIX warning, as it starts from neutral atoms. Every run is a single point at a structure that r²SCAN relaxed in our DFT code, in a cell that a learned potential had quenched. A defect's structure is a minimum from a search about one site. It needn't be the lowest there, nor its charge the stable one. The cell has one defect for about 100 O, and a uniform background cancels any charge. Its O are matched to the perfect film's by the least movement, which also names any vacant site, and a distance from the defect is from the nearest of that site and its H. r²SCAN and LAK are meta-GGAs, and HSE06 is a screened hybrid. A quadrupole coupling, as NMR sees it, is C_Q = eQV_zz/h, where V_zz is the largest principal value in size of the electric field gradient at the nucleus, with the atoms at rest and no spin. η is that tensor's asymmetry, from 0 to 1, and near 1 the sign of C_Q means little. Q is 2.85783 for ²H, −25.58 for ¹⁷O, 772 for ¹¹⁵In, 107 for ⁷¹Ga and 122 for ⁶⁷Zn, in mb (Pyykkö, Mol. Phys. 116, 1328, 2018), the last good to 8%. The cores are frozen, so their polarisation is left out. The atoms described are any H, any hydroxyl's O, the nearest metal to any H on metal and, where electrons are trapped, the nearby metal or pair of metals whose spheres gain most s electrons in r²SCAN. Beside an H, those must also match the metals that hold the electrons in our DFT code. If that leaves no O or no metal, the most changed one is added, which is that within 4 Å whose 1s level the defect moves most, up or down. In, Ga and Zn count as bonded to O within 2.65, 2.35 and 2.5 Å, and to H within 2.45, 2.2 and 2.25, and H to O within 1.3. Against PySCF's r²SCAN with all electrons in 11 small molecules, the gradients at In, Ga and Zn were on average 10 to 12% too small with the usual potentials, and 2 to 4% with semicore ones, which free the next s and p shells. With either they were about 4% too small at O, and 3% too large at H. In four cells of amorphous InGaZnO₄, semicore potentials raised In's by 10%, Ga's by 9% and Zn's by 4%. No value here is corrected for that. In five defects' cells with the usual potentials, a cutoff of 600 eV or four k-points moved an element's in r²SCAN by under 1% on average. No larger cell was tried, and no second code has repeated a film. Against seven measured couplings of Zn, Ga and O in crystalline oxides and hydroxides, r²SCAN's median miss was 20%, which misses our bar of 15%, LAK's 20% and HSE06's 18%. r²SCAN's were 20 to 26% too small at three Ga, 43% at the one Zn, and up to 17% too large at three O. With semicore potentials, which we tried afterwards, its median miss was 18%. We found none at In or H, or in a film. Sites with no such form, which can be most of them, give no value. Two sites that lead to one form count once, and a quantity is over those that have it in all its methods. The methods share their atoms, so they can agree on a difference that is only the sample's scatter."], "members": [{"member": "In:Ga:Zn = 1:0:0, cooled at 30 K/ps", "note": "Over 9 values, with a standard error of about 0.003. In 8, the form is shallow in r²SCAN, and may ionise in a larger cell. In 9, the form is of a sort that in HSE06 is almost never as stable as charge +1, except in Ga-rich films with no In. In 1, the form relaxes to another structure in HSE06. In 3, the form lies over another that a wider search found at its site. In 2, the form leaves a lasting rearrangement of the film.", "r²SCAN": 0.046, "LAK": 0.048, "HSE06": 0.047}, {"member": "In:Ga:Zn = 3:1:0, cooled at 10 K/ps", "note": "Over 18 values, with a standard error of about 0.005. In 15, the form is shallow in r²SCAN, and may ionise in a larger cell. In 3, the form leaves a lasting rearrangement of the film. In 18, the form is of a sort that in HSE06 is almost never as stable as charge +1, except in Ga-rich films with no In. In 6, the form lies over another that a wider search found at its site. In 2, the form relaxes to another structure in HSE06.", "r²SCAN": 0.06, "LAK": 0.062, "HSE06": 0.061}, {"member": "In:Ga:Zn = 2:1:0, cooled at 10 K/ps", "note": "Over 23 values, with a standard error of about 0.004. In 15, the form lies over another that a wider search found at its site. In 23, the form is of a sort that in HSE06 is almost never as stable as charge +1, except in Ga-rich films with no In. In 16, the form is shallow in r²SCAN, and may ionise in a larger cell. In 2, the form relaxes to another structure in HSE06. In 7, the form leaves a lasting rearrangement of the film.", "r²SCAN": 0.064, "LAK": 0.067, "HSE06": 0.066}, {"member": "In:Ga:Zn = 1:1:0, cooled at 10 K/ps", "note": "Over 33 values, with a standard error of about 0.003. In 33, the form is of a sort that in HSE06 is almost never as stable as charge +1, except in Ga-rich films with no In. In 6, the form leaves a lasting rearrangement of the film. In 19, the form lies over another that a wider search found at its site. In 14, the form is shallow in r²SCAN, and may ionise in a larger cell. In 2, the form relaxes to another structure in HSE06.", "r²SCAN": 0.066, "LAK": 0.069, "HSE06": 0.068}, {"member": "In:Ga:Zn = 1:2:0, cooled at 10 K/ps", "note": "Over 25 values, with a standard error of about 0.003. In 25, the form is of a sort that in HSE06 is almost never as stable as charge +1, except in Ga-rich films with no In. In 1, the form relaxes to another structure in HSE06. In 11, the form lies over another that a wider search found at its site. In 4, the form is shallow in r²SCAN, and may ionise in a larger cell. In 4, the form leaves a lasting rearrangement of the film.", "r²SCAN": 0.074, "LAK": 0.077, "HSE06": 0.075}, {"member": "In:Ga:Zn = 1:5:0, cooled at 10 K/ps", "note": "Over 29 values, with a standard error of about 0.003. In 15, the form lies over another that a wider search found at its site. In 29, the form is of a sort that in HSE06 is almost never as stable as charge +1, except in Ga-rich films with no In. In 4, the form leaves a lasting rearrangement of the film. In 4, the form is shallow in r²SCAN, and may ionise in a larger cell. In 1, the form relaxes to another structure in HSE06.", "r²SCAN": 0.075, "LAK": 0.078, "HSE06": 0.077}, {"member": "In:Ga:Zn = 0:1:0, cooled at 10 K/ps", "note": "Over 27 values, with a standard error of about 0.002. In 27, the form is of a sort that in HSE06 is almost never as stable as charge +1, except in Ga-rich films with no In. In 4, the form leaves a lasting rearrangement of the film. In 7, the form lies over another that a wider search found at its site. In 1, the form relaxes to another structure in HSE06.", "r²SCAN": 0.076, "LAK": 0.079, "HSE06": 0.077}], "agreement": {"margin": 0.007, "all methods": {"on_each_member's_sign": {"agree": 7, "disagree": 0}, "on_each_pair's_order": {"agree": 14, "disagree": 0, "too_close_to_tell": 7}}, "LAK against r²SCAN": {"on_each_member's_sign": {"agree": 7, "disagree": 0}, "on_each_pair's_order": {"agree": 15, "disagree": 0, "too_close_to_tell": 6}, "mean_difference": 0.00271, "mean_absolute_difference_as_percent_of_the_mean_size": 4.1, "mean_absolute_difference_in_changes_between_members_as_percent_of_their_mean_size": 3.8}, "HSE06 against r²SCAN": {"on_each_member's_sign": {"agree": 7, "disagree": 0}, "on_each_pair's_order": {"agree": 14, "disagree": 0, "too_close_to_tell": 7}, "mean_difference": 0.00143, "mean_absolute_difference_as_percent_of_the_mean_size": 2.2, "mean_absolute_difference_in_changes_between_members_as_percent_of_their_mean_size": 4.6}}}, {"quantity": "the mean over a film of the size of ¹¹⁵In's C_Q at a metal with a share of the trapped electrons at charge −1 (with two electrons trapped on metals), in MHz", "methods_and_checks": ["Plane-wave PAW DFT in VASP 6.6.1, with the potentials In_d, Ga_d_GW, Zn, O and H, at 450 eV, in a periodic amorphous cell of about 72 metal atoms, made self-consistent at the one k-point (¼, ¼, ¼). Each run begins with a rough one in PBEsol, which in a charged cell gives a BRMIX warning, as it starts from neutral atoms. Every run is a single point at a structure that r²SCAN relaxed in our DFT code, in a cell that a learned potential had quenched. A defect's structure is a minimum from a search about one site. It needn't be the lowest there, nor its charge the stable one. The cell has one defect for about 100 O, and a uniform background cancels any charge. Its O are matched to the perfect film's by the least movement, which also names any vacant site, and a distance from the defect is from the nearest of that site and its H. r²SCAN and LAK are meta-GGAs, and HSE06 is a screened hybrid. A quadrupole coupling, as NMR sees it, is C_Q = eQV_zz/h, where V_zz is the largest principal value in size of the electric field gradient at the nucleus, with the atoms at rest and no spin. η is that tensor's asymmetry, from 0 to 1, and near 1 the sign of C_Q means little. Q is 2.85783 for ²H, −25.58 for ¹⁷O, 772 for ¹¹⁵In, 107 for ⁷¹Ga and 122 for ⁶⁷Zn, in mb (Pyykkö, Mol. Phys. 116, 1328, 2018), the last good to 8%. The cores are frozen, so their polarisation is left out. The atoms described are any H, any hydroxyl's O, the nearest metal to any H on metal and, where electrons are trapped, the nearby metal or pair of metals whose spheres gain most s electrons in r²SCAN. Beside an H, those must also match the metals that hold the electrons in our DFT code. If that leaves no O or no metal, the most changed one is added, which is that within 4 Å whose 1s level the defect moves most, up or down. In, Ga and Zn count as bonded to O within 2.65, 2.35 and 2.5 Å, and to H within 2.45, 2.2 and 2.25, and H to O within 1.3. Against PySCF's r²SCAN with all electrons in 11 small molecules, the gradients at In, Ga and Zn were on average 10 to 12% too small with the usual potentials, and 2 to 4% with semicore ones, which free the next s and p shells. With either they were about 4% too small at O, and 3% too large at H. In four cells of amorphous InGaZnO₄, semicore potentials raised In's by 10%, Ga's by 9% and Zn's by 4%. No value here is corrected for that. In five defects' cells with the usual potentials, a cutoff of 600 eV or four k-points moved an element's in r²SCAN by under 1% on average. No larger cell was tried, and no second code has repeated a film. Against seven measured couplings of Zn, Ga and O in crystalline oxides and hydroxides, r²SCAN's median miss was 20%, which misses our bar of 15%, LAK's 20% and HSE06's 18%. r²SCAN's were 20 to 26% too small at three Ga, 43% at the one Zn, and up to 17% too large at three O. With semicore potentials, which we tried afterwards, its median miss was 18%. We found none at In or H, or in a film. Sites with no such form, which can be most of them, give no value. Two sites that lead to one form count once, and a quantity is over those that have it in all its methods. The methods share their atoms, so they can agree on a difference that is only the sample's scatter."], "members": [{"member": "In:Ga:Zn = 1:0:0, cooled at 30 K/ps", "note": "Over 17 values, with a standard error of about 18. In 15, the form is shallow in r²SCAN, and may ionise in a larger cell. In 17, the form is of a sort that in HSE06 is almost never as stable as charge +1, except in Ga-rich films with no In. In 2, the form relaxes to another structure in HSE06. In 6, the form lies over another that a wider search found at its site. In 3, the form leaves a lasting rearrangement of the film.", "r²SCAN": 221.0, "LAK": 229.0, "HSE06": 235.0}, {"member": "In:Ga:Zn = 3:1:0, cooled at 10 K/ps", "note": "Over 24 values, with a standard error of about 19. In 19, the form is shallow in r²SCAN, and may ionise in a larger cell. In 3, the form leaves a lasting rearrangement of the film. In 24, the form is of a sort that in HSE06 is almost never as stable as charge +1, except in Ga-rich films with no In. In 9, the form lies over another that a wider search found at its site. In 2, the form relaxes to another structure in HSE06.", "r²SCAN": 239.0, "LAK": 248.0, "HSE06": 255.0}, {"member": "In:Ga:Zn = 2:1:0, cooled at 10 K/ps", "note": "Over 26 values, with a standard error of about 21. In 16, the form lies over another that a wider search found at its site. In 26, the form is of a sort that in HSE06 is almost never as stable as charge +1, except in Ga-rich films with no In. In 16, the form is shallow in r²SCAN, and may ionise in a larger cell. In 3, the form relaxes to another structure in HSE06. In 7, the form leaves a lasting rearrangement of the film.", "r²SCAN": 267.0, "LAK": 275.0, "HSE06": 284.0}, {"member": "In:Ga:Zn = 1:1:0, cooled at 10 K/ps", "note": "Over 36 values, with a standard error of about 15. In 36, the form is of a sort that in HSE06 is almost never as stable as charge +1, except in Ga-rich films with no In. In 5, the form leaves a lasting rearrangement of the film. In 16, the form is shallow in r²SCAN, and may ionise in a larger cell. In 18, the form lies over another that a wider search found at its site. In 2, the form relaxes to another structure in HSE06.", "r²SCAN": 287.0, "LAK": 295.0, "HSE06": 305.0}, {"member": "In:Ga:Zn = 1:2:0, cooled at 10 K/ps", "note": "Over 28 values, with a standard error of about 19. In 28, the form is of a sort that in HSE06 is almost never as stable as charge +1, except in Ga-rich films with no In. In 1, the form relaxes to another structure in HSE06. In 11, the form lies over another that a wider search found at its site. In 7, the form is shallow in r²SCAN, and may ionise in a larger cell. In 3, the form leaves a lasting rearrangement of the film.", "r²SCAN": 296.0, "LAK": 305.0, "HSE06": 314.0}, {"member": "In:Ga:Zn = 1:5:0, cooled at 10 K/ps", "note": "Over 13 values, with a standard error of about 23. In 7, the form lies over another that a wider search found at its site. In 13, the form is of a sort that in HSE06 is almost never as stable as charge +1, except in Ga-rich films with no In. In 2, the form leaves a lasting rearrangement of the film. In 1, the form is shallow in r²SCAN, and may ionise in a larger cell.", "r²SCAN": 313.0, "LAK": 322.0, "HSE06": 333.0}], "agreement": {"margin": 33.0, "all methods": {"on_each_member's_sign": {"agree": 6, "disagree": 0}, "on_each_pair's_order": {"agree": 8, "disagree": 0, "too_close_to_tell": 7}}, "LAK against r²SCAN": {"on_each_member's_sign": {"agree": 6, "disagree": 0}, "on_each_pair's_order": {"agree": 8, "disagree": 0, "too_close_to_tell": 7}, "mean_difference": 8.5, "mean_absolute_difference_as_percent_of_the_mean_size": 3.1, "mean_absolute_difference_in_changes_between_members_as_percent_of_their_mean_size": 1.4}, "HSE06 against r²SCAN": {"on_each_member's_sign": {"agree": 6, "disagree": 0}, "on_each_pair's_order": {"agree": 8, "disagree": 0, "too_close_to_tell": 7}, "mean_difference": 17.2, "mean_absolute_difference_as_percent_of_the_mean_size": 6.3, "mean_absolute_difference_in_changes_between_members_as_percent_of_their_mean_size": 5.7}}}, {"quantity": "the mean over a film of the size of ¹¹⁵In's C_Q at the nearest metal to an H on metal at charge +1, in MHz", "methods_and_checks": ["Plane-wave PAW DFT in VASP 6.6.1, with the potentials In_d, Ga_d_GW, Zn, O and H, at 450 eV, in a periodic amorphous cell of about 72 metal atoms, made self-consistent at the one k-point (¼, ¼, ¼). Each run begins with a rough one in PBEsol, which in a charged cell gives a BRMIX warning, as it starts from neutral atoms. Every run is a single point at a structure that r²SCAN relaxed in our DFT code, in a cell that a learned potential had quenched. A defect's structure is a minimum from a search about one site. It needn't be the lowest there, nor its charge the stable one. The cell has one defect for about 100 O, and a uniform background cancels any charge. Its O are matched to the perfect film's by the least movement, which also names any vacant site, and a distance from the defect is from the nearest of that site and its H. r²SCAN and LAK are meta-GGAs, and HSE06 is a screened hybrid. A quadrupole coupling, as NMR sees it, is C_Q = eQV_zz/h, where V_zz is the largest principal value in size of the electric field gradient at the nucleus, with the atoms at rest and no spin. η is that tensor's asymmetry, from 0 to 1, and near 1 the sign of C_Q means little. Q is 2.85783 for ²H, −25.58 for ¹⁷O, 772 for ¹¹⁵In, 107 for ⁷¹Ga and 122 for ⁶⁷Zn, in mb (Pyykkö, Mol. Phys. 116, 1328, 2018), the last good to 8%. The cores are frozen, so their polarisation is left out. The atoms described are any H, any hydroxyl's O, the nearest metal to any H on metal and, where electrons are trapped, the nearby metal or pair of metals whose spheres gain most s electrons in r²SCAN. Beside an H, those must also match the metals that hold the electrons in our DFT code. If that leaves no O or no metal, the most changed one is added, which is that within 4 Å whose 1s level the defect moves most, up or down. In, Ga and Zn count as bonded to O within 2.65, 2.35 and 2.5 Å, and to H within 2.45, 2.2 and 2.25, and H to O within 1.3. Against PySCF's r²SCAN with all electrons in 11 small molecules, the gradients at In, Ga and Zn were on average 10 to 12% too small with the usual potentials, and 2 to 4% with semicore ones, which free the next s and p shells. With either they were about 4% too small at O, and 3% too large at H. In four cells of amorphous InGaZnO₄, semicore potentials raised In's by 10%, Ga's by 9% and Zn's by 4%. No value here is corrected for that. In five defects' cells with the usual potentials, a cutoff of 600 eV or four k-points moved an element's in r²SCAN by under 1% on average. No larger cell was tried, and no second code has repeated a film. Against seven measured couplings of Zn, Ga and O in crystalline oxides and hydroxides, r²SCAN's median miss was 20%, which misses our bar of 15%, LAK's 20% and HSE06's 18%. r²SCAN's were 20 to 26% too small at three Ga, 43% at the one Zn, and up to 17% too large at three O. With semicore potentials, which we tried afterwards, its median miss was 18%. We found none at In or H, or in a film. Sites with no such form, which can be most of them, give no value. Two sites that lead to one form count once, and a quantity is over those that have it in all its methods. The methods share their atoms, so they can agree on a difference that is only the sample's scatter."], "members": [{"member": "In:Ga:Zn = 1:0:0, cooled at 30 K/ps", "note": "Over 21 values, with a standard error of about 17. In 4, the form leaves a lasting rearrangement of the film. In 1, the form lies over another that a wider search found at its site.", "r²SCAN": 195.0, "LAK": 193.0, "HSE06": 205.0}, {"member": "In:Ga:Zn = 3:1:0, cooled at 10 K/ps", "note": "Over 14 values, with a standard error of about 30. In 2, the form leaves a lasting rearrangement of the film.", "r²SCAN": 206.0, "LAK": 205.0, "HSE06": 217.0}, {"member": "In:Ga:Zn = 2:1:0, cooled at 10 K/ps", "note": "Over 10 values, with a standard error of about 26. In 2, the form leaves a lasting rearrangement of the film.", "r²SCAN": 164.0, "LAK": 164.0, "HSE06": 172.0}, {"member": "In:Ga:Zn = 1:1:0, cooled at 10 K/ps", "note": "Over 7 values, with a standard error of about 25. In 2, the form leaves a lasting rearrangement of the film. In 1, the form relaxes to another structure in HSE06.", "r²SCAN": 252.0, "LAK": 249.0, "HSE06": 263.0}], "agreement": {"margin": 42.0, "all methods": {"on_each_member's_sign": {"agree": 4, "disagree": 0}, "on_each_pair's_order": {"agree": 3, "disagree": 0, "too_close_to_tell": 3}}, "LAK against r²SCAN": {"on_each_member's_sign": {"agree": 4, "disagree": 0}, "on_each_pair's_order": {"agree": 3, "disagree": 0, "too_close_to_tell": 3}, "mean_difference": -1.5, "mean_absolute_difference_as_percent_of_the_mean_size": 0.7, "mean_absolute_difference_in_changes_between_members_as_percent_of_their_mean_size": 3.6}, "HSE06 against r²SCAN": {"on_each_member's_sign": {"agree": 4, "disagree": 0}, "on_each_pair's_order": {"agree": 3, "disagree": 0, "too_close_to_tell": 3}, "mean_difference": 10.0, "mean_absolute_difference_as_percent_of_the_mean_size": 4.9, "mean_absolute_difference_in_changes_between_members_as_percent_of_their_mean_size": 3.6}}}, {"quantity": "the mean over a film of the size of ¹¹⁵In's C_Q at the nearest metal to an H on metal at charge −1 (with two electrons trapped on metals), in MHz", "methods_and_checks": ["Plane-wave PAW DFT in VASP 6.6.1, with the potentials In_d, Ga_d_GW, Zn, O and H, at 450 eV, in a periodic amorphous cell of about 72 metal atoms, made self-consistent at the one k-point (¼, ¼, ¼). Each run begins with a rough one in PBEsol, which in a charged cell gives a BRMIX warning, as it starts from neutral atoms. Every run is a single point at a structure that r²SCAN relaxed in our DFT code, in a cell that a learned potential had quenched. A defect's structure is a minimum from a search about one site. It needn't be the lowest there, nor its charge the stable one. The cell has one defect for about 100 O, and a uniform background cancels any charge. Its O are matched to the perfect film's by the least movement, which also names any vacant site, and a distance from the defect is from the nearest of that site and its H. r²SCAN and LAK are meta-GGAs, and HSE06 is a screened hybrid. A quadrupole coupling, as NMR sees it, is C_Q = eQV_zz/h, where V_zz is the largest principal value in size of the electric field gradient at the nucleus, with the atoms at rest and no spin. η is that tensor's asymmetry, from 0 to 1, and near 1 the sign of C_Q means little. Q is 2.85783 for ²H, −25.58 for ¹⁷O, 772 for ¹¹⁵In, 107 for ⁷¹Ga and 122 for ⁶⁷Zn, in mb (Pyykkö, Mol. Phys. 116, 1328, 2018), the last good to 8%. The cores are frozen, so their polarisation is left out. The atoms described are any H, any hydroxyl's O, the nearest metal to any H on metal and, where electrons are trapped, the nearby metal or pair of metals whose spheres gain most s electrons in r²SCAN. Beside an H, those must also match the metals that hold the electrons in our DFT code. If that leaves no O or no metal, the most changed one is added, which is that within 4 Å whose 1s level the defect moves most, up or down. In, Ga and Zn count as bonded to O within 2.65, 2.35 and 2.5 Å, and to H within 2.45, 2.2 and 2.25, and H to O within 1.3. Against PySCF's r²SCAN with all electrons in 11 small molecules, the gradients at In, Ga and Zn were on average 10 to 12% too small with the usual potentials, and 2 to 4% with semicore ones, which free the next s and p shells. With either they were about 4% too small at O, and 3% too large at H. In four cells of amorphous InGaZnO₄, semicore potentials raised In's by 10%, Ga's by 9% and Zn's by 4%. No value here is corrected for that. In five defects' cells with the usual potentials, a cutoff of 600 eV or four k-points moved an element's in r²SCAN by under 1% on average. No larger cell was tried, and no second code has repeated a film. Against seven measured couplings of Zn, Ga and O in crystalline oxides and hydroxides, r²SCAN's median miss was 20%, which misses our bar of 15%, LAK's 20% and HSE06's 18%. r²SCAN's were 20 to 26% too small at three Ga, 43% at the one Zn, and up to 17% too large at three O. With semicore potentials, which we tried afterwards, its median miss was 18%. We found none at In or H, or in a film. Sites with no such form, which can be most of them, give no value. Two sites that lead to one form count once, and a quantity is over those that have it in all its methods. The methods share their atoms, so they can agree on a difference that is only the sample's scatter."], "members": [{"member": "In:Ga:Zn = 1:0:0, cooled at 30 K/ps", "note": "Over 9 values, with a standard error of about 33. In 8, the form is shallow in r²SCAN, and may ionise in a larger cell. In 9, the form is of a sort that in HSE06 is almost never as stable as charge +1, except in Ga-rich films with no In. In 1, the form relaxes to another structure in HSE06. In 3, the form lies over another that a wider search found at its site. In 2, the form leaves a lasting rearrangement of the film.", "r²SCAN": 286.0, "LAK": 284.0, "HSE06": 299.0}, {"member": "In:Ga:Zn = 3:1:0, cooled at 10 K/ps", "note": "Over 8 values, with a standard error of about 61. In 6, the form is shallow in r²SCAN, and may ionise in a larger cell. In 3, the form lies over another that a wider search found at its site. In 8, the form is of a sort that in HSE06 is almost never as stable as charge +1, except in Ga-rich films with no In. In 1, the form relaxes to another structure in HSE06.", "r²SCAN": 323.0, "LAK": 320.0, "HSE06": 338.0}, {"member": "In:Ga:Zn = 2:1:0, cooled at 10 K/ps", "note": "Over 8 values, with a standard error of about 36. In 6, the form is shallow in r²SCAN, and may ionise in a larger cell. In 6, the form lies over another that a wider search found at its site. In 8, the form is of a sort that in HSE06 is almost never as stable as charge +1, except in Ga-rich films with no In. In 3, the form leaves a lasting rearrangement of the film.", "r²SCAN": 236.0, "LAK": 235.0, "HSE06": 245.0}, {"member": "In:Ga:Zn = 1:1:0, cooled at 10 K/ps", "note": "Over 12 values, with a standard error of about 30. In 12, the form is of a sort that in HSE06 is almost never as stable as charge +1, except in Ga-rich films with no In. In 7, the form is shallow in r²SCAN, and may ionise in a larger cell. In 5, the form lies over another that a wider search found at its site. In 1, the form relaxes to another structure in HSE06.", "r²SCAN": 275.0, "LAK": 273.0, "HSE06": 286.0}], "agreement": {"margin": 86.0, "all methods": {"on_each_member's_sign": {"agree": 4, "disagree": 0}, "on_each_pair's_order": {"agree": 0, "disagree": 0, "too_close_to_tell": 6}}, "LAK against r²SCAN": {"on_each_member's_sign": {"agree": 4, "disagree": 0}, "on_each_pair's_order": {"agree": 0, "disagree": 0, "too_close_to_tell": 6}, "mean_difference": -2.0, "mean_absolute_difference_as_percent_of_the_mean_size": 0.7, "mean_absolute_difference_in_changes_between_members_as_percent_of_their_mean_size": null}, "HSE06 against r²SCAN": {"on_each_member's_sign": {"agree": 4, "disagree": 0}, "on_each_pair's_order": {"agree": 1, "disagree": 0, "too_close_to_tell": 5}, "mean_difference": 12.0, "mean_absolute_difference_as_percent_of_the_mean_size": 4.3, "mean_absolute_difference_in_changes_between_members_as_percent_of_their_mean_size": null}}}, {"quantity": "the mean over a film of the size of ¹⁷O's C_Q at the most changed O within 4 Å at charge +1, in MHz", "methods_and_checks": ["Plane-wave PAW DFT in VASP 6.6.1, with the potentials In_d, Ga_d_GW, Zn, O and H, at 450 eV, in a periodic amorphous cell of about 72 metal atoms, made self-consistent at the one k-point (¼, ¼, ¼). Each run begins with a rough one in PBEsol, which in a charged cell gives a BRMIX warning, as it starts from neutral atoms. Every run is a single point at a structure that r²SCAN relaxed in our DFT code, in a cell that a learned potential had quenched. A defect's structure is a minimum from a search about one site. It needn't be the lowest there, nor its charge the stable one. The cell has one defect for about 100 O, and a uniform background cancels any charge. Its O are matched to the perfect film's by the least movement, which also names any vacant site, and a distance from the defect is from the nearest of that site and its H. r²SCAN and LAK are meta-GGAs, and HSE06 is a screened hybrid. A quadrupole coupling, as NMR sees it, is C_Q = eQV_zz/h, where V_zz is the largest principal value in size of the electric field gradient at the nucleus, with the atoms at rest and no spin. η is that tensor's asymmetry, from 0 to 1, and near 1 the sign of C_Q means little. Q is 2.85783 for ²H, −25.58 for ¹⁷O, 772 for ¹¹⁵In, 107 for ⁷¹Ga and 122 for ⁶⁷Zn, in mb (Pyykkö, Mol. Phys. 116, 1328, 2018), the last good to 8%. The cores are frozen, so their polarisation is left out. The atoms described are any H, any hydroxyl's O, the nearest metal to any H on metal and, where electrons are trapped, the nearby metal or pair of metals whose spheres gain most s electrons in r²SCAN. Beside an H, those must also match the metals that hold the electrons in our DFT code. If that leaves no O or no metal, the most changed one is added, which is that within 4 Å whose 1s level the defect moves most, up or down. In, Ga and Zn count as bonded to O within 2.65, 2.35 and 2.5 Å, and to H within 2.45, 2.2 and 2.25, and H to O within 1.3. Against PySCF's r²SCAN with all electrons in 11 small molecules, the gradients at In, Ga and Zn were on average 10 to 12% too small with the usual potentials, and 2 to 4% with semicore ones, which free the next s and p shells. With either they were about 4% too small at O, and 3% too large at H. In four cells of amorphous InGaZnO₄, semicore potentials raised In's by 10%, Ga's by 9% and Zn's by 4%. No value here is corrected for that. In five defects' cells with the usual potentials, a cutoff of 600 eV or four k-points moved an element's in r²SCAN by under 1% on average. No larger cell was tried, and no second code has repeated a film. Against seven measured couplings of Zn, Ga and O in crystalline oxides and hydroxides, r²SCAN's median miss was 20%, which misses our bar of 15%, LAK's 20% and HSE06's 18%. r²SCAN's were 20 to 26% too small at three Ga, 43% at the one Zn, and up to 17% too large at three O. With semicore potentials, which we tried afterwards, its median miss was 18%. We found none at In or H, or in a film. Sites with no such form, which can be most of them, give no value. Two sites that lead to one form count once, and a quantity is over those that have it in all its methods. The methods share their atoms, so they can agree on a difference that is only the sample's scatter."], "members": [{"member": "In:Ga:Zn = 1:0:0, cooled at 30 K/ps", "note": "Over 21 values, with a standard error of about 0.34. In 4, the form leaves a lasting rearrangement of the film. In 1, the form lies over another that a wider search found at its site.", "r²SCAN": 3.49, "LAK": 3.24, "HSE06": 3.69}, {"member": "In:Ga:Zn = 3:1:0, cooled at 10 K/ps", "note": "Over 24 values, with a standard error of about 0.33. In 1, the form lies over another that a wider search found at its site. In 3, the form leaves a lasting rearrangement of the film. In 1, the form relaxes to another structure in HSE06.", "r²SCAN": 3.37, "LAK": 3.16, "HSE06": 3.52}, {"member": "In:Ga:Zn = 2:1:0, cooled at 10 K/ps", "note": "Over 24 values, with a standard error of about 0.28. In 6, the form leaves a lasting rearrangement of the film. In 1, the form relaxes to another structure in HSE06.", "r²SCAN": 3.67, "LAK": 3.45, "HSE06": 3.81}, {"member": "In:Ga:Zn = 1:1:0, cooled at 10 K/ps", "note": "Over 24 values, with a standard error of about 0.33. In 4, the form leaves a lasting rearrangement of the film. In 1, the form relaxes to another structure in HSE06. In 1, the form lies over another that a wider search found at its site.", "r²SCAN": 4.03, "LAK": 3.77, "HSE06": 4.19}, {"member": "In:Ga:Zn = 1:2:0, cooled at 10 K/ps", "note": "Over 24 values, with a standard error of about 0.26. In 2, the form leaves a lasting rearrangement of the film. In 2, the form lies over another that a wider search found at its site. In 1, the form relaxes to another structure in HSE06.", "r²SCAN": 4.85, "LAK": 4.56, "HSE06": 5.02}, {"member": "In:Ga:Zn = 1:5:0, cooled at 10 K/ps", "note": "Over 24 values, with a standard error of about 0.26. In 8, the form leaves a lasting rearrangement of the film. In 2, the form relaxes to another structure in HSE06. In 1, the form lies over another that a wider search found at its site.", "r²SCAN": 5.27, "LAK": 4.96, "HSE06": 5.44}, {"member": "In:Ga:Zn = 0:1:0, cooled at 10 K/ps", "note": "Over 24 values, with a standard error of about 0.21. In 2, the form leaves a lasting rearrangement of the film.", "r²SCAN": 5.66, "LAK": 5.34, "HSE06": 5.83}], "agreement": {"margin": 0.48, "all methods": {"on_each_member's_sign": {"agree": 7, "disagree": 0}, "on_each_pair's_order": {"agree": 15, "disagree": 0, "too_close_to_tell": 6}}, "LAK against r²SCAN": {"on_each_member's_sign": {"agree": 7, "disagree": 0}, "on_each_pair's_order": {"agree": 15, "disagree": 0, "too_close_to_tell": 6}, "mean_difference": -0.266, "mean_absolute_difference_as_percent_of_the_mean_size": 6.1, "mean_absolute_difference_in_changes_between_members_as_percent_of_their_mean_size": 4.7}, "HSE06 against r²SCAN": {"on_each_member's_sign": {"agree": 7, "disagree": 0}, "on_each_pair's_order": {"agree": 15, "disagree": 0, "too_close_to_tell": 6}, "mean_difference": 0.166, "mean_absolute_difference_as_percent_of_the_mean_size": 3.8, "mean_absolute_difference_in_changes_between_members_as_percent_of_their_mean_size": 2.0}}}, {"quantity": "the mean over a film of the size of ¹⁷O's C_Q at the most changed O within 4 Å at charge −1 (with two electrons trapped on metals), in MHz", "methods_and_checks": ["Plane-wave PAW DFT in VASP 6.6.1, with the potentials In_d, Ga_d_GW, Zn, O and H, at 450 eV, in a periodic amorphous cell of about 72 metal atoms, made self-consistent at the one k-point (¼, ¼, ¼). Each run begins with a rough one in PBEsol, which in a charged cell gives a BRMIX warning, as it starts from neutral atoms. Every run is a single point at a structure that r²SCAN relaxed in our DFT code, in a cell that a learned potential had quenched. A defect's structure is a minimum from a search about one site. It needn't be the lowest there, nor its charge the stable one. The cell has one defect for about 100 O, and a uniform background cancels any charge. Its O are matched to the perfect film's by the least movement, which also names any vacant site, and a distance from the defect is from the nearest of that site and its H. r²SCAN and LAK are meta-GGAs, and HSE06 is a screened hybrid. A quadrupole coupling, as NMR sees it, is C_Q = eQV_zz/h, where V_zz is the largest principal value in size of the electric field gradient at the nucleus, with the atoms at rest and no spin. η is that tensor's asymmetry, from 0 to 1, and near 1 the sign of C_Q means little. Q is 2.85783 for ²H, −25.58 for ¹⁷O, 772 for ¹¹⁵In, 107 for ⁷¹Ga and 122 for ⁶⁷Zn, in mb (Pyykkö, Mol. Phys. 116, 1328, 2018), the last good to 8%. The cores are frozen, so their polarisation is left out. The atoms described are any H, any hydroxyl's O, the nearest metal to any H on metal and, where electrons are trapped, the nearby metal or pair of metals whose spheres gain most s electrons in r²SCAN. Beside an H, those must also match the metals that hold the electrons in our DFT code. If that leaves no O or no metal, the most changed one is added, which is that within 4 Å whose 1s level the defect moves most, up or down. In, Ga and Zn count as bonded to O within 2.65, 2.35 and 2.5 Å, and to H within 2.45, 2.2 and 2.25, and H to O within 1.3. Against PySCF's r²SCAN with all electrons in 11 small molecules, the gradients at In, Ga and Zn were on average 10 to 12% too small with the usual potentials, and 2 to 4% with semicore ones, which free the next s and p shells. With either they were about 4% too small at O, and 3% too large at H. In four cells of amorphous InGaZnO₄, semicore potentials raised In's by 10%, Ga's by 9% and Zn's by 4%. No value here is corrected for that. In five defects' cells with the usual potentials, a cutoff of 600 eV or four k-points moved an element's in r²SCAN by under 1% on average. No larger cell was tried, and no second code has repeated a film. Against seven measured couplings of Zn, Ga and O in crystalline oxides and hydroxides, r²SCAN's median miss was 20%, which misses our bar of 15%, LAK's 20% and HSE06's 18%. r²SCAN's were 20 to 26% too small at three Ga, 43% at the one Zn, and up to 17% too large at three O. With semicore potentials, which we tried afterwards, its median miss was 18%. We found none at In or H, or in a film. Sites with no such form, which can be most of them, give no value. Two sites that lead to one form count once, and a quantity is over those that have it in all its methods. The methods share their atoms, so they can agree on a difference that is only the sample's scatter."], "members": [{"member": "In:Ga:Zn = 1:0:0, cooled at 30 K/ps", "note": "Over 9 values, with a standard error of about 0.40. In 8, the form is shallow in r²SCAN, and may ionise in a larger cell. In 9, the form is of a sort that in HSE06 is almost never as stable as charge +1, except in Ga-rich films with no In. In 1, the form relaxes to another structure in HSE06. In 3, the form lies over another that a wider search found at its site. In 2, the form leaves a lasting rearrangement of the film.", "r²SCAN": 3.34, "LAK": 3.13, "HSE06": 3.52}, {"member": "In:Ga:Zn = 3:1:0, cooled at 10 K/ps", "note": "Over 18 values, with a standard error of about 0.34. In 15, the form is shallow in r²SCAN, and may ionise in a larger cell. In 3, the form leaves a lasting rearrangement of the film. In 18, the form is of a sort that in HSE06 is almost never as stable as charge +1, except in Ga-rich films with no In. In 6, the form lies over another that a wider search found at its site. In 2, the form relaxes to another structure in HSE06.", "r²SCAN": 3.76, "LAK": 3.5, "HSE06": 3.94}, {"member": "In:Ga:Zn = 2:1:0, cooled at 10 K/ps", "note": "Over 23 values, with a standard error of about 0.26. In 15, the form lies over another that a wider search found at its site. In 23, the form is of a sort that in HSE06 is almost never as stable as charge +1, except in Ga-rich films with no In. In 16, the form is shallow in r²SCAN, and may ionise in a larger cell. In 2, the form relaxes to another structure in HSE06. In 7, the form leaves a lasting rearrangement of the film.", "r²SCAN": 3.94, "LAK": 3.7, "HSE06": 4.12}, {"member": "In:Ga:Zn = 1:1:0, cooled at 10 K/ps", "note": "Over 33 values, with a standard error of about 0.21. In 33, the form is of a sort that in HSE06 is almost never as stable as charge +1, except in Ga-rich films with no In. In 6, the form leaves a lasting rearrangement of the film. In 19, the form lies over another that a wider search found at its site. In 14, the form is shallow in r²SCAN, and may ionise in a larger cell. In 2, the form relaxes to another structure in HSE06.", "r²SCAN": 3.84, "LAK": 3.6, "HSE06": 4.02}, {"member": "In:Ga:Zn = 1:2:0, cooled at 10 K/ps", "note": "Over 25 values, with a standard error of about 0.25. In 25, the form is of a sort that in HSE06 is almost never as stable as charge +1, except in Ga-rich films with no In. In 1, the form relaxes to another structure in HSE06. In 11, the form lies over another that a wider search found at its site. In 4, the form is shallow in r²SCAN, and may ionise in a larger cell. In 4, the form leaves a lasting rearrangement of the film.", "r²SCAN": 4.59, "LAK": 4.3, "HSE06": 4.77}, {"member": "In:Ga:Zn = 1:5:0, cooled at 10 K/ps", "note": "Over 29 values, with a standard error of about 0.19. In 15, the form lies over another that a wider search found at its site. In 29, the form is of a sort that in HSE06 is almost never as stable as charge +1, except in Ga-rich films with no In. In 4, the form leaves a lasting rearrangement of the film. In 4, the form is shallow in r²SCAN, and may ionise in a larger cell. In 1, the form relaxes to another structure in HSE06.", "r²SCAN": 4.85, "LAK": 4.57, "HSE06": 5.01}, {"member": "In:Ga:Zn = 0:1:0, cooled at 10 K/ps", "note": "Over 27 values, with a standard error of about 0.19. In 27, the form is of a sort that in HSE06 is almost never as stable as charge +1, except in Ga-rich films with no In. In 4, the form leaves a lasting rearrangement of the film. In 7, the form lies over another that a wider search found at its site. In 1, the form relaxes to another structure in HSE06.", "r²SCAN": 5.1, "LAK": 4.8, "HSE06": 5.25}], "agreement": {"margin": 0.57, "all methods": {"on_each_member's_sign": {"agree": 7, "disagree": 0}, "on_each_pair's_order": {"agree": 12, "disagree": 0, "too_close_to_tell": 9}}, "LAK against r²SCAN": {"on_each_member's_sign": {"agree": 7, "disagree": 0}, "on_each_pair's_order": {"agree": 12, "disagree": 0, "too_close_to_tell": 9}, "mean_difference": -0.26, "mean_absolute_difference_as_percent_of_the_mean_size": 6.2, "mean_absolute_difference_in_changes_between_members_as_percent_of_their_mean_size": 5.0}, "HSE06 against r²SCAN": {"on_each_member's_sign": {"agree": 7, "disagree": 0}, "on_each_pair's_order": {"agree": 13, "disagree": 0, "too_close_to_tell": 8}, "mean_difference": 0.173, "mean_absolute_difference_as_percent_of_the_mean_size": 4.1, "mean_absolute_difference_in_changes_between_members_as_percent_of_their_mean_size": 1.6}}}, {"quantity": "the mean over a film of the size of ⁷¹Ga's C_Q at a metal with a share of the trapped electrons at charge −1 (with two electrons trapped on metals), in MHz", "methods_and_checks": ["Plane-wave PAW DFT in VASP 6.6.1, with the potentials In_d, Ga_d_GW, Zn, O and H, at 450 eV, in a periodic amorphous cell of about 72 metal atoms, made self-consistent at the one k-point (¼, ¼, ¼). Each run begins with a rough one in PBEsol, which in a charged cell gives a BRMIX warning, as it starts from neutral atoms. Every run is a single point at a structure that r²SCAN relaxed in our DFT code, in a cell that a learned potential had quenched. A defect's structure is a minimum from a search about one site. It needn't be the lowest there, nor its charge the stable one. The cell has one defect for about 100 O, and a uniform background cancels any charge. Its O are matched to the perfect film's by the least movement, which also names any vacant site, and a distance from the defect is from the nearest of that site and its H. r²SCAN and LAK are meta-GGAs, and HSE06 is a screened hybrid. A quadrupole coupling, as NMR sees it, is C_Q = eQV_zz/h, where V_zz is the largest principal value in size of the electric field gradient at the nucleus, with the atoms at rest and no spin. η is that tensor's asymmetry, from 0 to 1, and near 1 the sign of C_Q means little. Q is 2.85783 for ²H, −25.58 for ¹⁷O, 772 for ¹¹⁵In, 107 for ⁷¹Ga and 122 for ⁶⁷Zn, in mb (Pyykkö, Mol. Phys. 116, 1328, 2018), the last good to 8%. The cores are frozen, so their polarisation is left out. The atoms described are any H, any hydroxyl's O, the nearest metal to any H on metal and, where electrons are trapped, the nearby metal or pair of metals whose spheres gain most s electrons in r²SCAN. Beside an H, those must also match the metals that hold the electrons in our DFT code. If that leaves no O or no metal, the most changed one is added, which is that within 4 Å whose 1s level the defect moves most, up or down. In, Ga and Zn count as bonded to O within 2.65, 2.35 and 2.5 Å, and to H within 2.45, 2.2 and 2.25, and H to O within 1.3. Against PySCF's r²SCAN with all electrons in 11 small molecules, the gradients at In, Ga and Zn were on average 10 to 12% too small with the usual potentials, and 2 to 4% with semicore ones, which free the next s and p shells. With either they were about 4% too small at O, and 3% too large at H. In four cells of amorphous InGaZnO₄, semicore potentials raised In's by 10%, Ga's by 9% and Zn's by 4%. No value here is corrected for that. In five defects' cells with the usual potentials, a cutoff of 600 eV or four k-points moved an element's in r²SCAN by under 1% on average. No larger cell was tried, and no second code has repeated a film. Against seven measured couplings of Zn, Ga and O in crystalline oxides and hydroxides, r²SCAN's median miss was 20%, which misses our bar of 15%, LAK's 20% and HSE06's 18%. r²SCAN's were 20 to 26% too small at three Ga, 43% at the one Zn, and up to 17% too large at three O. With semicore potentials, which we tried afterwards, its median miss was 18%. We found none at In or H, or in a film. Sites with no such form, which can be most of them, give no value. Two sites that lead to one form count once, and a quantity is over those that have it in all its methods. The methods share their atoms, so they can agree on a difference that is only the sample's scatter."], "members": [{"member": "In:Ga:Zn = 3:1:0, cooled at 10 K/ps", "note": "Over 7 values, with a standard error of about 2.6. In 6, the form is shallow in r²SCAN, and may ionise in a larger cell. In 7, the form is of a sort that in HSE06 is almost never as stable as charge +1, except in Ga-rich films with no In. In 2, the form lies over another that a wider search found at its site. In 1, the form leaves a lasting rearrangement of the film. In 1, the form relaxes to another structure in HSE06.", "r²SCAN": 22.3, "LAK": 23.8, "HSE06": 23.4}, {"member": "In:Ga:Zn = 2:1:0, cooled at 10 K/ps", "note": "Over 16 values, with a standard error of about 1.4. In 12, the form is shallow in r²SCAN, and may ionise in a larger cell. In 13, the form lies over another that a wider search found at its site. In 16, the form is of a sort that in HSE06 is almost never as stable as charge +1, except in Ga-rich films with no In. In 4, the form leaves a lasting rearrangement of the film. In 1, the form relaxes to another structure in HSE06.", "r²SCAN": 17.4, "LAK": 18.6, "HSE06": 18.1}, {"member": "In:Ga:Zn = 1:1:0, cooled at 10 K/ps", "note": "Over 24 values, with a standard error of about 1.8. In 24, the form is of a sort that in HSE06 is almost never as stable as charge +1, except in Ga-rich films with no In. In 6, the form leaves a lasting rearrangement of the film. In 14, the form lies over another that a wider search found at its site. In 9, the form is shallow in r²SCAN, and may ionise in a larger cell. In 2, the form relaxes to another structure in HSE06.", "r²SCAN": 22.7, "LAK": 24.0, "HSE06": 23.6}, {"member": "In:Ga:Zn = 1:2:0, cooled at 10 K/ps", "note": "Over 17 values, with a standard error of about 2.4. In 17, the form is of a sort that in HSE06 is almost never as stable as charge +1, except in Ga-rich films with no In. In 1, the form relaxes to another structure in HSE06. In 9, the form lies over another that a wider search found at its site. In 4, the form leaves a lasting rearrangement of the film.", "r²SCAN": 22.9, "LAK": 24.5, "HSE06": 23.8}, {"member": "In:Ga:Zn = 1:5:0, cooled at 10 K/ps", "note": "Over 42 values, with a standard error of about 1.0. In 21, the form lies over another that a wider search found at its site. In 42, the form is of a sort that in HSE06 is almost never as stable as charge +1, except in Ga-rich films with no In. In 6, the form leaves a lasting rearrangement of the film. In 6, the form is shallow in r²SCAN, and may ionise in a larger cell. In 2, the form relaxes to another structure in HSE06.", "r²SCAN": 21.9, "LAK": 23.1, "HSE06": 22.9}, {"member": "In:Ga:Zn = 0:1:0, cooled at 10 K/ps", "note": "Over 52 values, with a standard error of about 0.9. In 52, the form is of a sort that in HSE06 is almost never as stable as charge +1, except in Ga-rich films with no In. In 8, the form leaves a lasting rearrangement of the film. In 12, the form lies over another that a wider search found at its site. In 2, the form relaxes to another structure in HSE06.", "r²SCAN": 25.5, "LAK": 26.7, "HSE06": 26.5}], "agreement": {"margin": 3.7, "all methods": {"on_each_member's_sign": {"agree": 6, "disagree": 0}, "on_each_pair's_order": {"agree": 5, "disagree": 0, "too_close_to_tell": 10}}, "LAK against r²SCAN": {"on_each_member's_sign": {"agree": 6, "disagree": 0}, "on_each_pair's_order": {"agree": 5, "disagree": 0, "too_close_to_tell": 10}, "mean_difference": 1.33, "mean_absolute_difference_as_percent_of_the_mean_size": 6.0, "mean_absolute_difference_in_changes_between_members_as_percent_of_their_mean_size": null}, "HSE06 against r²SCAN": {"on_each_member's_sign": {"agree": 6, "disagree": 0}, "on_each_pair's_order": {"agree": 5, "disagree": 0, "too_close_to_tell": 10}, "mean_difference": 0.933, "mean_absolute_difference_as_percent_of_the_mean_size": 4.2, "mean_absolute_difference_in_changes_between_members_as_percent_of_their_mean_size": null}}}, {"quantity": "the mean over a film of the size of ⁷¹Ga's C_Q at the nearest metal to an H on metal at charge +1, in MHz", "methods_and_checks": ["Plane-wave PAW DFT in VASP 6.6.1, with the potentials In_d, Ga_d_GW, Zn, O and H, at 450 eV, in a periodic amorphous cell of about 72 metal atoms, made self-consistent at the one k-point (¼, ¼, ¼). Each run begins with a rough one in PBEsol, which in a charged cell gives a BRMIX warning, as it starts from neutral atoms. Every run is a single point at a structure that r²SCAN relaxed in our DFT code, in a cell that a learned potential had quenched. A defect's structure is a minimum from a search about one site. It needn't be the lowest there, nor its charge the stable one. The cell has one defect for about 100 O, and a uniform background cancels any charge. Its O are matched to the perfect film's by the least movement, which also names any vacant site, and a distance from the defect is from the nearest of that site and its H. r²SCAN and LAK are meta-GGAs, and HSE06 is a screened hybrid. A quadrupole coupling, as NMR sees it, is C_Q = eQV_zz/h, where V_zz is the largest principal value in size of the electric field gradient at the nucleus, with the atoms at rest and no spin. η is that tensor's asymmetry, from 0 to 1, and near 1 the sign of C_Q means little. Q is 2.85783 for ²H, −25.58 for ¹⁷O, 772 for ¹¹⁵In, 107 for ⁷¹Ga and 122 for ⁶⁷Zn, in mb (Pyykkö, Mol. Phys. 116, 1328, 2018), the last good to 8%. The cores are frozen, so their polarisation is left out. The atoms described are any H, any hydroxyl's O, the nearest metal to any H on metal and, where electrons are trapped, the nearby metal or pair of metals whose spheres gain most s electrons in r²SCAN. Beside an H, those must also match the metals that hold the electrons in our DFT code. If that leaves no O or no metal, the most changed one is added, which is that within 4 Å whose 1s level the defect moves most, up or down. In, Ga and Zn count as bonded to O within 2.65, 2.35 and 2.5 Å, and to H within 2.45, 2.2 and 2.25, and H to O within 1.3. Against PySCF's r²SCAN with all electrons in 11 small molecules, the gradients at In, Ga and Zn were on average 10 to 12% too small with the usual potentials, and 2 to 4% with semicore ones, which free the next s and p shells. With either they were about 4% too small at O, and 3% too large at H. In four cells of amorphous InGaZnO₄, semicore potentials raised In's by 10%, Ga's by 9% and Zn's by 4%. No value here is corrected for that. In five defects' cells with the usual potentials, a cutoff of 600 eV or four k-points moved an element's in r²SCAN by under 1% on average. No larger cell was tried, and no second code has repeated a film. Against seven measured couplings of Zn, Ga and O in crystalline oxides and hydroxides, r²SCAN's median miss was 20%, which misses our bar of 15%, LAK's 20% and HSE06's 18%. r²SCAN's were 20 to 26% too small at three Ga, 43% at the one Zn, and up to 17% too large at three O. With semicore potentials, which we tried afterwards, its median miss was 18%. We found none at In or H, or in a film. Sites with no such form, which can be most of them, give no value. Two sites that lead to one form count once, and a quantity is over those that have it in all its methods. The methods share their atoms, so they can agree on a difference that is only the sample's scatter."], "members": [{"member": "In:Ga:Zn = 3:1:0, cooled at 10 K/ps", "note": "Over 10 values, with a standard error of about 1.4. In 1, the form lies over another that a wider search found at its site. In 1, the form leaves a lasting rearrangement of the film. In 1, the form relaxes to another structure in HSE06.", "r²SCAN": 15.7, "LAK": 15.7, "HSE06": 16.3}, {"member": "In:Ga:Zn = 2:1:0, cooled at 10 K/ps", "note": "Over 14 values, with a standard error of about 1.7. In 4, the form leaves a lasting rearrangement of the film. In 1, the form relaxes to another structure in HSE06.", "r²SCAN": 15.7, "LAK": 15.7, "HSE06": 16.2}, {"member": "In:Ga:Zn = 1:1:0, cooled at 10 K/ps", "note": "Over 17 values, with a standard error of about 1.3. In 2, the form leaves a lasting rearrangement of the film. In 1, the form lies over another that a wider search found at its site.", "r²SCAN": 16.3, "LAK": 16.3, "HSE06": 16.8}, {"member": "In:Ga:Zn = 1:2:0, cooled at 10 K/ps", "note": "Over 21 values, with a standard error of about 2.3. In 2, the form lies over another that a wider search found at its site. In 1, the form relaxes to another structure in HSE06. In 1, the form leaves a lasting rearrangement of the film.", "r²SCAN": 22.5, "LAK": 22.6, "HSE06": 23.3}, {"member": "In:Ga:Zn = 1:5:0, cooled at 10 K/ps", "note": "Over 24 values, with a standard error of about 1.5. In 8, the form leaves a lasting rearrangement of the film. In 2, the form relaxes to another structure in HSE06. In 1, the form lies over another that a wider search found at its site.", "r²SCAN": 18.9, "LAK": 18.9, "HSE06": 19.6}, {"member": "In:Ga:Zn = 0:1:0, cooled at 10 K/ps", "note": "Over 24 values, with a standard error of about 1.6. In 2, the form leaves a lasting rearrangement of the film.", "r²SCAN": 20.3, "LAK": 20.4, "HSE06": 20.9}], "agreement": {"margin": 3.2, "all methods": {"on_each_member's_sign": {"agree": 6, "disagree": 0}, "on_each_pair's_order": {"agree": 7, "disagree": 0, "too_close_to_tell": 8}}, "LAK against r²SCAN": {"on_each_member's_sign": {"agree": 6, "disagree": 0}, "on_each_pair's_order": {"agree": 7, "disagree": 0, "too_close_to_tell": 8}, "mean_difference": 0.0333, "mean_absolute_difference_as_percent_of_the_mean_size": 0.2, "mean_absolute_difference_in_changes_between_members_as_percent_of_their_mean_size": 1.6}, "HSE06 against r²SCAN": {"on_each_member's_sign": {"agree": 6, "disagree": 0}, "on_each_pair's_order": {"agree": 7, "disagree": 0, "too_close_to_tell": 8}, "mean_difference": 0.617, "mean_absolute_difference_as_percent_of_the_mean_size": 3.4, "mean_absolute_difference_in_changes_between_members_as_percent_of_their_mean_size": 4.2}}}, {"quantity": "the mean over a film of the size of ⁷¹Ga's C_Q at the nearest metal to an H on metal at charge −1 (with two electrons trapped on metals), in MHz", "methods_and_checks": ["Plane-wave PAW DFT in VASP 6.6.1, with the potentials In_d, Ga_d_GW, Zn, O and H, at 450 eV, in a periodic amorphous cell of about 72 metal atoms, made self-consistent at the one k-point (¼, ¼, ¼). Each run begins with a rough one in PBEsol, which in a charged cell gives a BRMIX warning, as it starts from neutral atoms. Every run is a single point at a structure that r²SCAN relaxed in our DFT code, in a cell that a learned potential had quenched. A defect's structure is a minimum from a search about one site. It needn't be the lowest there, nor its charge the stable one. The cell has one defect for about 100 O, and a uniform background cancels any charge. Its O are matched to the perfect film's by the least movement, which also names any vacant site, and a distance from the defect is from the nearest of that site and its H. r²SCAN and LAK are meta-GGAs, and HSE06 is a screened hybrid. A quadrupole coupling, as NMR sees it, is C_Q = eQV_zz/h, where V_zz is the largest principal value in size of the electric field gradient at the nucleus, with the atoms at rest and no spin. η is that tensor's asymmetry, from 0 to 1, and near 1 the sign of C_Q means little. Q is 2.85783 for ²H, −25.58 for ¹⁷O, 772 for ¹¹⁵In, 107 for ⁷¹Ga and 122 for ⁶⁷Zn, in mb (Pyykkö, Mol. Phys. 116, 1328, 2018), the last good to 8%. The cores are frozen, so their polarisation is left out. The atoms described are any H, any hydroxyl's O, the nearest metal to any H on metal and, where electrons are trapped, the nearby metal or pair of metals whose spheres gain most s electrons in r²SCAN. Beside an H, those must also match the metals that hold the electrons in our DFT code. If that leaves no O or no metal, the most changed one is added, which is that within 4 Å whose 1s level the defect moves most, up or down. In, Ga and Zn count as bonded to O within 2.65, 2.35 and 2.5 Å, and to H within 2.45, 2.2 and 2.25, and H to O within 1.3. Against PySCF's r²SCAN with all electrons in 11 small molecules, the gradients at In, Ga and Zn were on average 10 to 12% too small with the usual potentials, and 2 to 4% with semicore ones, which free the next s and p shells. With either they were about 4% too small at O, and 3% too large at H. In four cells of amorphous InGaZnO₄, semicore potentials raised In's by 10%, Ga's by 9% and Zn's by 4%. No value here is corrected for that. In five defects' cells with the usual potentials, a cutoff of 600 eV or four k-points moved an element's in r²SCAN by under 1% on average. No larger cell was tried, and no second code has repeated a film. Against seven measured couplings of Zn, Ga and O in crystalline oxides and hydroxides, r²SCAN's median miss was 20%, which misses our bar of 15%, LAK's 20% and HSE06's 18%. r²SCAN's were 20 to 26% too small at three Ga, 43% at the one Zn, and up to 17% too large at three O. With semicore potentials, which we tried afterwards, its median miss was 18%. We found none at In or H, or in a film. Sites with no such form, which can be most of them, give no value. Two sites that lead to one form count once, and a quantity is over those that have it in all its methods. The methods share their atoms, so they can agree on a difference that is only the sample's scatter."], "members": [{"member": "In:Ga:Zn = 3:1:0, cooled at 10 K/ps", "note": "Over 8 values, with a standard error of about 2.4. In 7, the form is shallow in r²SCAN, and may ionise in a larger cell. In 3, the form leaves a lasting rearrangement of the film. In 8, the form is of a sort that in HSE06 is almost never as stable as charge +1, except in Ga-rich films with no In. In 2, the form lies over another that a wider search found at its site. In 1, the form relaxes to another structure in HSE06.", "r²SCAN": 18.3, "LAK": 18.4, "HSE06": 19.1}, {"member": "In:Ga:Zn = 2:1:0, cooled at 10 K/ps", "note": "Over 15 values, with a standard error of about 2.3. In 9, the form lies over another that a wider search found at its site. In 15, the form is of a sort that in HSE06 is almost never as stable as charge +1, except in Ga-rich films with no In. In 10, the form is shallow in r²SCAN, and may ionise in a larger cell. In 2, the form relaxes to another structure in HSE06. In 4, the form leaves a lasting rearrangement of the film.", "r²SCAN": 15.7, "LAK": 15.7, "HSE06": 16.1}, {"member": "In:Ga:Zn = 1:1:0, cooled at 10 K/ps", "note": "Over 18 values, with a standard error of about 1.9. In 18, the form is of a sort that in HSE06 is almost never as stable as charge +1, except in Ga-rich films with no In. In 6, the form leaves a lasting rearrangement of the film. In 12, the form lies over another that a wider search found at its site. In 6, the form is shallow in r²SCAN, and may ionise in a larger cell. In 1, the form relaxes to another structure in HSE06.", "r²SCAN": 19.9, "LAK": 20.0, "HSE06": 20.5}, {"member": "In:Ga:Zn = 1:2:0, cooled at 10 K/ps", "note": "Over 21 values, with a standard error of about 1.8. In 21, the form is of a sort that in HSE06 is almost never as stable as charge +1, except in Ga-rich films with no In. In 1, the form relaxes to another structure in HSE06. In 8, the form lies over another that a wider search found at its site. In 4, the form is shallow in r²SCAN, and may ionise in a larger cell. In 4, the form leaves a lasting rearrangement of the film.", "r²SCAN": 25.0, "LAK": 25.1, "HSE06": 25.7}, {"member": "In:Ga:Zn = 1:5:0, cooled at 10 K/ps", "note": "Over 22 values, with a standard error of about 1.7. In 11, the form lies over another that a wider search found at its site. In 22, the form is of a sort that in HSE06 is almost never as stable as charge +1, except in Ga-rich films with no In. In 3, the form leaves a lasting rearrangement of the film. In 2, the form is shallow in r²SCAN, and may ionise in a larger cell.", "r²SCAN": 21.3, "LAK": 21.3, "HSE06": 21.8}, {"member": "In:Ga:Zn = 0:1:0, cooled at 10 K/ps", "note": "Over 24 values, with a standard error of about 1.9. In 24, the form is of a sort that in HSE06 is almost never as stable as charge +1, except in Ga-rich films with no In. In 3, the form leaves a lasting rearrangement of the film. In 6, the form lies over another that a wider search found at its site. In 1, the form relaxes to another structure in HSE06.", "r²SCAN": 25.1, "LAK": 25.2, "HSE06": 25.7}], "agreement": {"margin": 3.4, "all methods": {"on_each_member's_sign": {"agree": 6, "disagree": 0}, "on_each_pair's_order": {"agree": 10, "disagree": 0, "too_close_to_tell": 5}}, "LAK against r²SCAN": {"on_each_member's_sign": {"agree": 6, "disagree": 0}, "on_each_pair's_order": {"agree": 10, "disagree": 0, "too_close_to_tell": 5}, "mean_difference": 0.0667, "mean_absolute_difference_as_percent_of_the_mean_size": 0.3, "mean_absolute_difference_in_changes_between_members_as_percent_of_their_mean_size": 1.2}, "HSE06 against r²SCAN": {"on_each_member's_sign": {"agree": 6, "disagree": 0}, "on_each_pair's_order": {"agree": 10, "disagree": 0, "too_close_to_tell": 5}, "mean_difference": 0.6, "mean_absolute_difference_as_percent_of_the_mean_size": 2.9, "mean_absolute_difference_in_changes_between_members_as_percent_of_their_mean_size": 3.8}}}]}